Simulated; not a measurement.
{"series": "Capture at the (-1/-2) level of Al_C in diamond, alone and with a neighbouring defect", "what_changes": "the neighbour", "about": "These values are gathered from the members' own records, and the series may have further members that aren't given here. A pair of members is compared in the methods that have both. The methods disagree on it if two put it in opposite orders, each by more than any stated margin, and it's otherwise too close to tell if one is within that margin. Signs are counted likewise. A percentage is null where the mean size is within the margin. Agreement between methods doesn't show that they're right.", "quantities": [{"quantity": "the level above the valence band, in eV", "methods_and_checks": ["DFT, in supercells of 120 to 224 sites, with the screened hybrid HSE06, r²SCAN with 1/ε∞ of exact exchange (DD-r²SCAN), the middle-range hybrid HISS and plain r²SCAN. Each has its own band edges and its own curves, along the line between the two charges' minima. A small v is a vacancy. HSE06's levels passed their lab check, missing 55 measured ones, mostly in Si, Ge and GaN, by 0.13 eV on average (10% of the gap), while HISS's and r²SCAN's failed it. HSE06's differences within a host missed by 0.14 eV, nearly their own mean size, its only three in oxides were about 0.4 eV too shallow, and no gate oxide or silicon nitride was checked."], "members": [{"member": "Al_C–v_C", "HSE06": 2.84, "DD-r²SCAN": 2.94, "HISS": 3.14, "r²SCAN": 2.41}, {"member": "Al_C–H_i", "note": "Its own record has further notes.", "HSE06": 4.89, "DD-r²SCAN": 5.08, "HISS": 5.42, "r²SCAN": 4.31}, {"member": "Al_C–B_C", "note": "Its own record has further notes.", "HSE06": 4.11, "DD-r²SCAN": 4.29, "HISS": 4.56, "r²SCAN": 3.62}, {"member": "Al_C–C_i", "note": "Its own record has further notes.", "HSE06": 3.98, "DD-r²SCAN": 4.18, "HISS": 4.45, "r²SCAN": 3.49}, {"member": "Al_C–N_C", "note": "It's outside the gap in r²SCAN.", "HSE06": 5.17, "DD-r²SCAN": 5.37, "HISS": 5.68, "r²SCAN": 4.62}, {"member": "Al_C–O_C", "note": "Its own record has further notes.", "HSE06": 4.66, "DD-r²SCAN": 4.62, "HISS": 5.1, "r²SCAN": 3.91}, {"member": "Al_C–Al_C", "note": "Its own record has further notes. In Al_C–Al_C(-1), Al has left its site. In Al_C–Al_C(-2), Al has left its site.", "HSE06": 4.51, "DD-r²SCAN": 4.72, "HISS": 4.95, "r²SCAN": 4.03}], "agreement": {"margin": 0.03, "all methods": {"on_each_member's_sign": {"agree": 7, "disagree": 0}, "on_each_pair's_order": {"agree": 20}}, "DD-r²SCAN against HSE06": {"on_each_member's_sign": {"agree": 7, "disagree": 0}, "on_each_pair's_order": {"agree": 20}, "mean_difference": 0.149, "mean_absolute_difference_as_percent_of_the_mean_size": 3.7, "mean_absolute_difference_in_changes_between_members_as_percent_of_their_mean_size": 10.4}, "HISS against HSE06": {"on_each_member's_sign": {"agree": 7, "disagree": 0}, "on_each_pair's_order": {"agree": 21, "disagree": 0}, "mean_difference": 0.449, "mean_absolute_difference_as_percent_of_the_mean_size": 10.4, "mean_absolute_difference_in_changes_between_members_as_percent_of_their_mean_size": 9.2}, "r²SCAN against HSE06": {"on_each_member's_sign": {"agree": 7, "disagree": 0}, "on_each_pair's_order": {"agree": 20}, "mean_difference": -0.539, "mean_absolute_difference_as_percent_of_the_mean_size": 12.5, "mean_absolute_difference_in_changes_between_members_as_percent_of_their_mean_size": 13.0}}}, {"quantity": "the mean of the two charges' relaxation energies, in eV", "methods_and_checks": ["DFT, in supercells of 120 to 224 sites, with the screened hybrid HSE06, r²SCAN with 1/ε∞ of exact exchange (DD-r²SCAN), the middle-range hybrid HISS and plain r²SCAN. Each has its own band edges and its own curves, along the line between the two charges' minima. A small v is a vacancy. These missed their lab check: 20 in HSE06, mostly in GaN, were too large by 0.17 eV on average (53% of their mean), as an offset and not a factor, though changes within a host were good to 28%."], "members": [{"member": "Al_C–v_C", "note": "r²SCAN's rests on an extended curve.", "HSE06": 0.06, "HISS": 0.2, "r²SCAN": 0.03}, {"member": "Al_C–H_i", "note": "Its own record has further notes.", "HSE06": 0.22, "DD-r²SCAN": 0.22, "HISS": 0.25, "r²SCAN": 0.19}, {"member": "Al_C–B_C", "note": "Its own record has further notes.", "HSE06": 0.27, "HISS": 0.29}, {"member": "Al_C–C_i", "note": "Its own record has further notes.", "HSE06": 0.47, "DD-r²SCAN": 0.52, "HISS": 0.57, "r²SCAN": 0.45}, {"member": "Al_C–N_C", "HSE06": 0.63, "DD-r²SCAN": 0.64, "HISS": 0.72, "r²SCAN": 0.52}, {"member": "Al_C–O_C", "note": "Its own record has further notes. HSE06's and r²SCAN's rest on an extended curve.", "HSE06": 1.55, "DD-r²SCAN": 1.51, "HISS": 1.76, "r²SCAN": 1.32}, {"member": "Al_C–Al_C", "note": "Its own record has further notes. In Al_C–Al_C(-1), Al has left its site. In Al_C–Al_C(-2), Al has left its site.", "HSE06": 0.43, "DD-r²SCAN": 0.44, "HISS": 0.48, "r²SCAN": 0.38}]}, {"quantity": "the classical barrier to capturing an electron, in eV, where the level is in the gap and the curves give one under 2.5", "methods_and_checks": ["DFT, in supercells of 120 to 224 sites, with the screened hybrid HSE06, r²SCAN with 1/ε∞ of exact exchange (DD-r²SCAN), the middle-range hybrid HISS and plain r²SCAN. Each has its own band edges and its own curves, along the line between the two charges' minima. A small v is a vacancy. These missed their lab check: half of 16 in HSE06 were 0.12 to 2.3 eV where the measured activation energy is under 0.09, so a high one doesn't show that the real capture is slow."], "members": [{"member": "Al_C–v_C", "note": "HSE06's is over 2.5."}, {"member": "Al_C–H_i", "note": "Its own record has further notes.", "HSE06": 0.03, "DD-r²SCAN": 0.06, "HISS": 0.09, "r²SCAN": 0.03}, {"member": "Al_C–B_C", "note": "Its own record has further notes."}, {"member": "Al_C–C_i", "note": "Its own record has further notes."}, {"member": "Al_C–N_C", "DD-r²SCAN": 0.06, "HISS": 0.04}, {"member": "Al_C–O_C", "note": "Its own record has further notes."}, {"member": "Al_C–Al_C", "note": "Its own record has further notes. In Al_C–Al_C(-1), Al has left its site. In Al_C–Al_C(-2), Al has left its site.", "HSE06": 0.05, "DD-r²SCAN": 0.08, "r²SCAN": 0.0}]}]}